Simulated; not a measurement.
{"step": "Mo(cyclo[CCHCHCHCH])* → Mo* + cyclo[CCHCHCHCH]*", "face": "tetragonal MoSi₂(110)", "about": "Part of a network of reactions for the thermal atomic layer deposition of MoSi2 on itself. The slab was cut from the crystal at rev-vdW-DF2's lattice (a = 3.215, c = 7.867 Å), and is 6.8 Å thick, with its lowest 50% of atoms held and Mo and Si outermost. In rev-vdW-DF2 its surface energy is 8% above that of the lowest face that was tried, (112), at chemical potentials midway between those of the film's equilibria with its two neighbouring solids. In rev-vdW-DF2's tests of this slab with Cl, CO and an adatom, a finer k-mesh than the energies' moved an energy of adsorption by up to 0.005 eV (0.2%), a wider cell (where the site was the same) by 0.007 eV (0.3%), and more held layers by 0.04 eV (2.1%), where the percentages are of those energies' mean size. The film is taken to be this form of the crystal, though it may grow in another, or be amorphous.", "method": "Plane-wave PAW DFT in our DFT code. rev-vdW-DF2 made the structures and vibrations, from starts that learned potentials proposed, and r²SCAN+rVV10, optB88-vdW and RPBE are single points on those structures. optB88-vdW is close kin to rev-vdW-DF2, so their agreement shows little, and RPBE has no dispersion, so it binds large fragments too weakly. A star marks what is adsorbed. Each fragment is alone in its cell on a clean face, where a film that grows is crowded and rough. Energies are electronic, with no zero-point energy unless they say so. The slab is Mo28Si56, with its lowest 42 atoms held, in a cell of 1.25 nm² by 25 Å, with a dipole correction. Its k-mesh is 2×2 shifted for structures and 3×3 for energies, which are extrapolated from a Gaussian smearing of 0.2 eV. Each energy had a search for lower electronic states. rev-vdW-DF2's also tested for a magnet, and the other methods have spin only where it found one. Wavenumbers are with the slab held still, so by the reduced mass the stretch of a bond to one of its atoms is too low, by up to about half where that atom is much the lighter. Reactants and products are each at their lowest found, and apart, from runs that aren't among those timed here. Atoms count as bonded within 1.22 times the sum of their covalent radii plus 0.1 Å, and hollows of different stacking aren't told apart.", "search": "The learned potential PET-MAD began 32 scans, and refined the lowest, which it also tried at 24 other places. Another learned potential climbed from 32 copies of the lowest tops. DFT tried 3 of the lowest paths, and a lower one may exist. Moves between sites and conformers are taken to be faster than the step. One calculator jumped between all these structures, which is the likely cause of any warning on its trajectory's energy.", "known_errors": ["Against 15 barriers of small molecules on Ru, Rh, Ir and NiAl, derived from measurements (three are those of functionals that match molecular beams, one of them RPBE), the mean absolute error was 0.41 eV (46% of the mean size) in rev-vdW-DF2, 0.50 (55%) in r²SCAN+rVV10, 0.35 (39%) in optB88-vdW and 0.16 (18%) in RPBE. On average rev-vdW-DF2 put the 7 from the gas 0.56 eV (77%) too low, the 5 splittings on the surface 0.29 eV (31%) too low and the 3 recombinations 0.28 eV (22%) too high. In rev-vdW-DF2, 29 differences between them of over 0.2 eV (0.87 on average) were 58% off, and 86% had the right sign. So rev-vdW-DF2 missed our pass mark (0.2 eV and 25%, with differences under 50% off and 85% right in sign). RPBE met it. Trends between faces are barely tested. No measured case had a halogen, a precursor or a large ligand, or was on Mo or a silicide.", "In all 26 whole reactions that were checked against tabulated enthalpies (of metal halides, carbonyls and RuO₄), all four methods put the way from the gaseous precursor to the film too far uphill, by a mean 1.6 to 1.9 eV a molecule (47% to 57% of the mean size). Their spread doesn't show this error, and how it's shared among the steps is unknown.", "A random 162 steps were searched again on PET-MAD alone, about three times as hard and from another seed. In rev-vdW-DF2 its top was over 0.1 eV lower (about 14% of a typical barrier) in 24, and that much higher in 11. Only 10 of the lower ones were converged saddles that lead to the products, and those were at most 0.5 eV lower.", "As a test of the program alone, VASP made r²SCAN+rVV10 single points on the same structures for 1099 steps of smaller fragments without spin. Its barriers differed from our DFT code's by a mean 0.004 eV (0.6% of their mean size), and by at most 0.03."], "outcome": "The top is a saddle that was converged on DFT's forces, with a negative curvature along its mode. DFT relaxations from its two sides gave the structures before and after it. Those could stop at 0.05 eV/Å, so either may be a shelf and no true minimum. It's the highest point of a path of several stages, not all of which DFT followed.", "top_above_the_reactants_eV": {"rev-vdW-DF2": 1.9, "r²SCAN+rVV10": 2.16, "optB88-vdW": 1.92, "RPBE": 2.28, "range": "0.38 eV, 18% of their mean size (0.26 eV without RPBE)"}, "reaction_energy_eV": {"rev-vdW-DF2": 1.36, "r²SCAN+rVV10": 1.53, "optB88-vdW": 1.37, "RPBE": 1.66, "range": "0.30 eV, 20% of their mean size (0.17 eV without RPBE)", "signs": "agree"}, "rates": {"about": "By transition-state theory, at kT/h over the highest in free energy of the top and the two sides, with no tunnelling, diffusion or count of equivalent paths. Where two fragments meet, a constant is per site, and is to be multiplied by both coverages. The adsorbate's atoms vibrate harmonically on a rigid slab, with imaginary modes and those under 50 cm⁻¹ raised to that, which understates the entropy of what is loosely bound.", "°C": [200, 300, 400], "forward": {"rev-vdW-DF2_zero_point_change_to_the_top_eV": -0.01, "rev-vdW-DF2_prefactor_over_the_top_at_300_°C_per_s": "1.8e+12", "log10_rate_constant_per_s": {"rev-vdW-DF2": [-7.9, -4.4, -1.9], "r²SCAN+rVV10": [-10.7, -6.7, -3.9], "optB88-vdW": [-8.1, -4.5, -2.0], "RPBE": [-11.9, -7.7, -4.7], "range": [4.0, 3.3, 2.8], "range_without_RPBE": [2.8, 2.3, 2.0]}}, "backward": {"rev-vdW-DF2_zero_point_change_to_the_top_eV": -0.02, "rev-vdW-DF2_prefactor_over_the_top_at_300_°C_per_s": "3.5e+12", "log10_rate_constant_per_s": {"rev-vdW-DF2": [7.0, 8.0, 8.6], "r²SCAN+rVV10": [6.0, 7.1, 8.0], "optB88-vdW": [6.9, 7.9, 8.6], "RPBE": [6.2, 7.3, 8.1], "range": [1.0, 0.9, 0.6], "range_without_RPBE": [1.0, 0.9, 0.6]}}}, "in_rev-vdW-DF2": {"apart": {"Mo(cyclo[CCHCHCHCH])*": "Mo to 2 Mo and 2 Si; C to 1 Mo", "Mo*": "Mo to 2 Mo and 2 Si", "cyclo[CCHCHCHCH]*": "C to 1 Mo and 1 Si; C to 1 Mo (×4)"}, "along_the_path": {"before": {"eV_against_the_top_on_the_structures_mesh": -0.73, "parting_Mo1–C2_Å": 2.17, "bonded": "Mo to 2 Mo and 2 Si; C to 1 Mo and 1 Si; C to 1 Mo (×4)"}, "top": {"eV_against_the_top_on_the_structures_mesh": 0.0, "parting_Mo1–C2_Å": 2.91, "bonded": "Mo to 1 Mo and 3 Si; C to 1 Mo and 1 Si; C to 1 Mo (×4)"}, "after": {"eV_against_the_top_on_the_structures_mesh": -0.48, "parting_Mo1–C2_Å": 4.06, "bonded": "Mo to 2 Mo and 3 Si; C to 1 Mo and 1 Si; C to 1 Mo (×4)"}}, "at_the_top": {"bonds_to_the_slab_Å": {"Mo1–Si(s)": [2.3, 2.54, 2.74], "Mo1–Mo(s)": [2.33], "C2–Si(s)": [1.99], "C2–Mo(s)": [2.29], "C3–Mo(s)": [2.36], "C5–Mo(s)": [2.39], "C7–Mo(s)": [2.35], "C9–Mo(s)": [2.31]}, "own_bonds_Å": {"C2–C3": 1.46, "C3–C5": 1.42, "C5–C7": 1.42, "C2–C9": 1.46, "C7–C9": 1.43}, "bader_charge_e": -1.02, "bader_charges_e": {"Mo1": -0.0, "C2": -0.7, "C3": -0.15, "C5": -0.12, "C7": -0.13, "C9": -0.19}, "work_function_eV": {"clean": 4.45, "with_it": 3.87}, "d_band_centre_of_the_bonded_atoms_when_clean_eV": -0.11, "largest_move_of_a_slab_atom_Å": 0.44, "wavenumbers_cm-1": "52i 132 163 183 211 247 283 348 371 573 608 800 808 818 849 898 901 961 1009 1041 1080 1131 1258 1306 1369 1380 3053 3078 3117 3137", "structure_Å": "Mo1 0.00 0.00 1.65; C2 0.14 -2.89 1.89; C3 -0.66 -4.06 2.25; H4 -1.74 -4.09 2.32; C5 0.19 -5.16 2.55; H6 -0.13 -6.15 2.85; C7 1.54 -4.71 2.46; H8 2.43 -5.29 2.71; C9 1.51 -3.32 2.10; H10 2.38 -2.66 2.15; Si(s) -1.48 0.40 -0.07; Si(s) 0.64 2.34 0.37; Si(s) -0.39 -2.03 0.17; Mo(s) 1.46 -0.18 -0.16; Mo(s) 0.62 -4.48 0.31"}}, "run_times": ["a search for a fragment's poses with the learned potential PET-MAD (94 atoms): 678 s on 16 vCPUs (Intel Xeon).", "a search for a step's saddles with the learned potential PET-MAD (94 atoms): 2,602 s on 16 vCPUs (AMD EPYC).", "rev-vdW-DF2 search for a saddle and its ends in our DFT code, with the learned potential PET-MAD choosing the steps, 2 runs (94 atoms): 319 to 806 s each on 16 vCPUs (AMD EPYC, Intel Xeon).", "rev-vdW-DF2 relaxation of a slab in our DFT code (84 atoms): 23 s on 16 vCPUs (AMD EPYC).", "rev-vdW-DF2 single point on a slab in our DFT code, with a search for lower electronic states, 3 runs (84 to 94 atoms): 23 to 442 s each on 16 vCPUs (AMD EPYC).", "r²SCAN+rVV10 single point on a slab in our DFT code, with a search for lower electronic states, 2 runs (84 to 94 atoms): 89 to 140 s each on 16 vCPUs (AMD EPYC).", "optB88-vdW single point on a slab in our DFT code, with a search for lower electronic states, 2 runs (84 to 94 atoms): 34 to 163 s each on 16 vCPUs (AMD EPYC, Intel Xeon).", "RPBE single point on a slab in our DFT code, with a search for lower electronic states, 2 runs (84 to 94 atoms): 37 to 90 s each on 16 vCPUs (AMD EPYC, Intel Xeon).", "searches for saddles and their ends with a learned potential, and not DFT (94 atoms): 30 s on one shared H100.", "rev-vdW-DF2 force constants of an adsorbate by finite differences in our DFT code, 2 runs (94 atoms): 550 to 991 s each on 16 vCPUs (AMD EPYC, Intel Xeon)."]}